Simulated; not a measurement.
{"material": "AlN with Sc on 33.3% of the cation sites, with the dopants in quasi-random arrangement 4, stress-free", "series": ["AlN with 16 Sc on cation sites, in a cell of 48 formula units, stress-free: the dopants' arrangement changes", "AlN with n Sc on cation sites, in a cell of 48 formula units, with the dopants in quasi-random arrangement 4, stress-free: the number n changes"], "method": "Plane-wave PAW DFT in our DFT code, with static nuclei, in a neutral periodic cell of 48 formula units, Al32Sc16N48. Structures were searched with the learned potential PET-MAD, which also proposed the steps, and relaxed on r²SCAN+rVV10's forces at the k-point (¼, ¼, ¼). Values in r²SCAN, PBEsol and LDA are each relaxed again in that functional, on its own lattice, and HSE06's are single points on the r²SCAN+rVV10 structures. Energies, gaps and charges are taken on four k-points that include Γ, after a search for lower electronic states, which also tries spin in the main method, and in the others if the gap is narrow. A gap is between the last filled and the first empty level there, a defect's included. The smooth cutoff is centred at 570 eV, or 510 eV in HSE06. The cell's size and c/a are free, and it keeps its hexagonal shape. The cations are in one fixed quasi-random arrangement. VASP 6.6.1 repeated the r²SCAN+rVV10 points at (¼, ¼, ¼) and 600 eV. Coordinations are Hoppe's effective ones, with their weighted bond lengths. The dopants' and vacancies' sites aren't searched again in the reversed state, so it can differ in energy. Uniform reversal is a climbing elastic band on which the columns of atoms along c are held in step. The atoms are otherwise free. A barrier is its top over the starting state. That top wasn't tested for a second unstable direction, so a lower way may lie beside it. The polarisation is half the charge that a reversal moves along c, by Berry phases. Those phases, and the images' and the reversed state's energies, are at (¼, ¼, ¼). The steepest slope is the field along c at which the band's own path would run downhill throughout. Nothing is relaxed in a field, so it only estimates the intrinsic coercive field. Real films switch by nuclei and moving walls, at lower fields. The free path holds no atoms, and its barrier depends on the cell's size. It was searched with PET-MAD, on which its way between the saddles rests. The other methods have only the saddle that is highest in the main one.", "known_errors": ["The checks against measurements give mean differences, for r²SCAN+rVV10 unless another method is named. Our marks were set beforehand. A value's is in brackets, and changes between compositions or stresses have to be within 50% of their size, with 80% going the right way.", "The polarisation, against the remanent one of AlScN, AlBN, AlYN, AlGdN, GaScN and ZnMgO films: 7% off on 15 values (mark 10%); the changes are 37% off; 6 of 6 go the right way. This met our marks.", "The steepest slope of a uniform reversal's energy against its polarisation, in stress-free cells, against alloy films' coercive fields: 4.0 times as large on 9 values (mark 50%). This missed our marks. In clamped AlScN it's 6 times. Films switch by nuclei and moving walls.", "That slope's relative changes, against those of coercive fields: the changes are 39% off; 12 of 14 go the right way. This met our marks.", "Barriers have no measured values. Other dopants weren't checked, nor the effects of vacancies.", "VASP's r²SCAN+rVV10 differs by 1% on 6 barriers (of 228 meV per formula unit on average).", "In undoped crystals, on 24 barriers (of 409 meV per formula unit on average), the differences from the RPA are 3% for r²SCAN+rVV10, 4% for r²SCAN, 8% for PBEsol, 4% for LDA and 2% for HSE06.", "The free path is searched twice, the second time harder, and the lower sound one is kept. ", "Our DFT code warns that the Berry phases' mesh is coarse, but 2×2×4 k-points changed 7 polarisations by 0.2% at most.", "Another quasi-random arrangement of the dopants changed 12 uniform barriers by 4% on average, and 19 meV per formula unit at most."], "starting_state": {"r²SCAN+rVV10": {"a_A": 3.264, "c_A": 4.988, "c_over_a": 1.528, "mean_u": 0.3956, "least_and_most_buckling_of_a_column_A": [0.34, 0.62], "volume_per_cation_site_A3": 23.01, "by_element": {"Al": {"coordination": 4.0, "bond_A": 1.907, "bader_charge_e": 2.49}, "Sc": {"coordination": 4.0, "bond_A": 2.074, "bader_charge_e": 1.88}, "N": {"coordination": 3.8, "bond_A": 1.946, "bader_charge_e": -2.29}}}, "gap_eV": {"r²SCAN+rVV10": 3.74, "HSE06": 4.61}}, "uniform_reversal": {"by the layered hexagonal structure": {"motion": "Each buckled layer flattens, and buckles the other way.", "barrier_meV_per_formula_unit": {"r²SCAN+rVV10": 80.2, "r²SCAN": 89.4, "PBEsol": 51.2, "LDA": 44.7, "HSE06": 78.6, "r²SCAN+rVV10 in VASP": 79.3}, "polarisation_uC_per_cm2": {"r²SCAN+rVV10": 109.5, "r²SCAN": 110.4, "PBEsol": 107.6, "LDA": 107.8}, "steepest_slope_as_a_field_there_and_back_MV_per_cm": {"r²SCAN+rVV10": [12.3, 14.1], "r²SCAN": [13.4, 15.3], "PBEsol": [8.9, 10.3], "LDA": [8.2, 9.7]}, "reversed_state's_energy_meV_per_formula_unit": {"r²SCAN+rVV10": -9.4, "r²SCAN": -9.3, "PBEsol": -8.1, "LDA": -8.4}, "r²SCAN+rVV10": {"anions'_mean_travel_against_the_cations_A": 1.041, "effective_charge_of_an_anion_over_that_travel_e": -3.02, "images": {"charge_switched_uC_per_cm2": [0.0, 7.6, 17.4, 30.8, 49.6, 74.5, 108.0, 145.2, 170.4, 189.0, 202.3, 211.6, 219.0], "energy_meV_per_formula_unit": [0.0, 6.1, 22.0, 45.2, 68.6, 79.0, 73.6, 79.5, 67.7, 41.1, 14.6, -2.7, -9.4], "largest_force_left_eV_per_A": 0.06}}, "top": {"r²SCAN+rVV10": {"a_A": 3.401, "c_A": 4.388, "c_over_a": 1.29, "mean_u": 0.531, "least_and_most_buckling_of_a_column_A": [-0.16, -0.08], "volume_per_cation_site_A3": 21.98, "by_element": {"Al": {"coordination": 4.2, "bond_A": 1.949, "bader_charge_e": 2.51}, "Sc": {"coordination": 4.7, "bond_A": 2.104, "bader_charge_e": 1.88}, "N": {"coordination": 4.2, "bond_A": 1.991, "bader_charge_e": -2.3}}}, "gap_eV": {"r²SCAN+rVV10": 2.09, "HSE06": 2.92}}}}, "lowest_free_path_found": {"search": "PET-MAD relaxed 10 paths, towards 1 reversed state. The one that was kept, by its r²SCAN+rVV10 top, began as the route by the layered hexagonal structure, taken by single columns. It has 20 high summits in PET-MAD, of which r²SCAN+rVV10 refined 1.", "barrier_meV_per_formula_unit": {"r²SCAN+rVV10": 56.0, "r²SCAN": 53.3, "PBEsol": 53.3, "HSE06": 51.4, "r²SCAN+rVV10 in VASP": 56.4}, "r²SCAN+rVV10": {"barrier_eV_per_cell": 2.69, "barrier_over_the_lowest_uniform_one": 0.7, "columns_at_the_top": {"under a fifth of the way": 8, "on their way": 1, "over four fifths of the way": 15}}, "top": {"r²SCAN+rVV10": {"a_A": 3.275, "c_A": 5.016, "c_over_a": 1.532, "mean_u": 0.5313, "least_and_most_buckling_of_a_column_A": [-0.62, 0.61], "volume_per_cation_site_A3": 23.3, "by_element": {"Al": {"coordination": 3.9, "bond_A": 1.9, "bader_charge_e": 2.49}, "Sc": {"coordination": 4.1, "bond_A": 2.082, "bader_charge_e": 1.89}, "N": {"coordination": 3.8, "bond_A": 1.943, "bader_charge_e": -2.29}}}, "gap_eV": {"r²SCAN+rVV10": 3.3, "HSE06": 4.16}}}, "changes": {"from": "AlN with Sc on 33.3% of the cation sites, stress-free", "the barrier to uniform reversal by the layered hexagonal structure, in meV per formula unit": {"r²SCAN+rVV10": -1.6, "r²SCAN": -1.8, "PBEsol": -1.5, "LDA": -1.3, "HSE06": -1.7, "methods_agree_on_the_sign": "too close to tell"}, "the barrier on the lowest free path found, in meV per formula unit": {"r²SCAN+rVV10": -4.0, "r²SCAN": -4.8, "LDA": -1.5, "HSE06": -5.5, "methods_agree_on_the_sign": "too close to tell"}, "the polarisation that reverses by the layered hexagonal structure, in μC/cm²": {"r²SCAN+rVV10": -1.0, "r²SCAN": -0.9, "PBEsol": -0.8, "LDA": -0.8, "methods_agree_on_the_sign": "yes"}}, "r²SCAN+rVV10_structure_at_the_top_by_the_layered_hexagonal_structure": {"cell_A": [[10.204, 0.0, 0.0], [0.0, 11.782, 0.0], [0.0, 0.0, 8.776]], "fractional_positions": {"Al": "0.9981 0.9946 0.9559; 0.0065 0.1641 0.2212; 0.1590 0.4218 0.2167; 0.0032 0.9979 0.4728; 0.0013 0.1643 0.7096; 0.1643 0.4196 0.7139; 0.0012 0.5095 0.9611; 0.1577 0.7539 0.9636; 0.0057 0.6649 0.2172; 0.1606 0.9162 0.2199; 0.0043 0.5054 0.4695; 0.1622 0.7519 0.4662; 0.9993 0.6680 0.7130; 0.1612 0.9166 0.7097; 0.3248 0.1619 0.2195; 0.3274 0.9951 0.4659; 0.4938 0.2468 0.4655; 0.3298 0.1626 0.7102; 0.4899 0.4151 0.7094; 0.5036 0.7533 0.9604; 0.3232 0.6737 0.2156; 0.3242 0.5064 0.4626; 0.4955 0.7479 0.4691; 0.4993 0.9136 0.7113; 0.6721 0.9915 0.9579; 0.8468 0.4204 0.2146; 0.8422 0.2541 0.4627; 0.8456 0.4183 0.7164; 0.8372 0.7495 0.9598; 0.8414 0.7473 0.4692; 0.6703 0.6719 0.7105; 0.8395 0.9097 0.7129", "Sc": "0.1619 0.2512 0.9668; 0.1666 0.2531 0.4691; 0.3268 0.9913 0.9654; 0.4957 0.2453 0.9673; 0.4924 0.4166 0.2274; 0.3263 0.5079 0.9728; 0.4949 0.9138 0.2210; 0.3291 0.6721 0.7176; 0.8439 0.2502 0.9722; 0.6705 0.1668 0.2220; 0.6701 0.9942 0.4772; 0.6710 0.1699 0.7157; 0.6704 0.5025 0.9623; 0.6698 0.6679 0.2221; 0.8459 0.9137 0.2173; 0.6727 0.4953 0.4748", "N": "0.0122 0.0065 0.2408; 0.1662 0.2544 0.2307; 0.9919 0.1594 0.4824; 0.1649 0.4292 0.4842; 0.0001 0.0007 0.7249; 0.1655 0.2499 0.7259; 0.0026 0.1491 0.9849; 0.1524 0.4255 0.9829; 0.0025 0.5046 0.2363; 0.1618 0.7532 0.2355; 0.0023 0.6665 0.4842; 0.1648 0.9148 0.4831; 0.0038 0.5058 0.7297; 0.1516 0.7577 0.7299; 0.0001 0.6689 0.9808; 0.1486 0.9096 0.9830; 0.3175 0.0011 0.2368; 0.4851 0.2407 0.2378; 0.3394 0.1563 0.4827; 0.4830 0.4132 0.4817; 0.3296 0.9961 0.7243; 0.4872 0.2523 0.7239; 0.3276 0.1607 0.9840; 0.4965 0.4177 0.9832; 0.3151 0.5107 0.2344; 0.4872 0.7412 0.2377; 0.3281 0.6697 0.4784; 0.4871 0.9099 0.4859; 0.3292 0.4949 0.7286; 0.5099 0.7529 0.7276; 0.3299 0.6873 0.9836; 0.5116 0.9121 0.9754; 0.6711 0.9949 0.2357; 0.8526 0.2581 0.2345; 0.6703 0.1805 0.4784; 0.8527 0.4136 0.4880; 0.6700 0.9883 0.7267; 0.8493 0.2566 0.7291; 0.6715 0.1534 0.9782; 0.8491 0.4258 0.9798; 0.6801 0.4909 0.2343; 0.8493 0.7420 0.2360; 0.6690 0.6770 0.4856; 0.8490 0.9073 0.4889; 0.6667 0.4983 0.7245; 0.8366 0.7461 0.7293; 0.6690 0.6792 0.9757; 0.8372 0.9125 0.9704"}}, "run_times": ["one route's r²SCAN+rVV10 relaxations and elastic bands in our DFT code, with starts and steps from PET-MAD (96 atoms): 1,103 s on 8 vCPUs (Intel Xeon).", "a search for paths with PET-MAD, and its r²SCAN+rVV10 saddles in our DFT code, 2 runs (96 atoms): 2,220 to 3,616 s each on 16 vCPUs (AMD EPYC).", "r²SCAN+rVV10 single points in our DFT code, with a search for lower electronic states and Bader charges (96 atoms): 1,799 s on 8 vCPUs (Intel Xeon).", "the phases, bands and saddle relaxed again in r²SCAN, in our DFT code, with steps from PET-MAD (96 atoms): 1,172 s on 8 vCPUs (Intel Xeon).", "r²SCAN single points in our DFT code, with a search for lower electronic states (96 atoms): 709 s on 8 vCPUs (Intel Xeon).", "the phases, bands and saddle relaxed again in PBEsol, in our DFT code, with steps from PET-MAD (96 atoms): 411 s on 8 vCPUs (AMD EPYC).", "PBEsol single points in our DFT code, with a search for lower electronic states (96 atoms): 206 s on 8 vCPUs (Intel Xeon).", "the phases, bands and saddle relaxed again in LDA, in our DFT code, with steps from PET-MAD (96 atoms): 983 s on 8 vCPUs (Intel Xeon).", "LDA single points in our DFT code, with a search for lower electronic states (96 atoms): 180 s on 8 vCPUs (Intel Xeon).", "HSE06 single points in our DFT code, with a search for lower electronic states (96 atoms): 748 s on 16 vCPUs (AMD EPYC).", "r²SCAN+rVV10 single points in our DFT code, with a search for lower electronic states and Berry phases (96 atoms): 602 s on 16 vCPUs (Intel Xeon).", "r²SCAN single points in our DFT code, with a search for lower electronic states and Berry phases (96 atoms): 913 s on 8 vCPUs (Intel Xeon).", "PBEsol single points in our DFT code, with a search for lower electronic states and Berry phases (96 atoms): 113 s on 8 vCPUs (AMD EPYC).", "LDA single points in our DFT code, with a search for lower electronic states and Berry phases (96 atoms): 280 s on 8 vCPUs (Intel Xeon)."]}